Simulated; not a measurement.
{"formula": "BaSrCu2Se2F2", "space_group": "P4mm", "property": "point defect", "of": {"defect": "Sr on Ba's site"}, "method": {"name": "r²SCAN supercell at one k-point, searched from several starting structures in PBEsol, corrected for its size, and set against HSE06's band edges", "program": "VASP 6.6.1, with our DFT code for the band edges and the permittivity, and pydefect 0.10.1 for the correction"}, "notes": ["Charges from +2 to −2 were calculated, in a supercell of 64 atoms whose images lie 11.7 Å apart. There, at one mean-value k-point, away from Γ, VASP relaxed 15 defect structures with PBEsol, and then, with r²SCAN, the best at each charge that the defect held. A relaxation stops, often at its first step in the second functional, once it is predicted to gain under 4 meV more in the first or 8 meV in the second, and that gain is counted. One that runs out of steps may have up to 50 meV left. The size correction (after Kumagai and Oba) uses a static permittivity of 11.9 to 13.1 by axis.", "An electron that might trap itself beside it wasn't sought. Only the nearest neighbours are listed, so longer bonds may be left out.", "The remaining notes are on the crystal's structure and ground state.", "r²SCAN puts Cu's and Ag's filled d levels too high, so such a compound's gap is typically 0.6 to 1.1 eV too narrow, and can close."], "caution": "Some of these results are doubtful; see the notes after them.", "values": {"stable_charges": null, "transition_levels": null, "formation_energy_with_fermi_level_at_valence_band_top_eV": null, "formation_energy_with_fermi_level_in_mid_gap_eV": null}, "structure": {"cell": {"a": 4.134, "c": 9.022}, "sites": [["Ba", "1a", 0, 0, 0], ["Sr", "1b", 0.5, 0.5, 0.3323], ["Cu", "2c", 0.5, 0, 0.659], ["Se", "1a", 0, 0, 0.501], ["Se", "1b", 0.5, 0.5, 0.8199], ["F", "2c", 0.5, 0, 0.1803]], "relaxed_in": "r²SCAN", "starting_structure": "a calculated one from the Open Quantum Materials Database"}, "ground_state": {"method": "r²SCAN", "program": "our DFT code", "energy_above_hull_meV_per_atom": 6, "magnetic_order": "none"}, "notes_on_the_results": {"notes": ["The band edges are HSE06's, by our DFT code, 2.5 eV apart. Aligned by the mean electrostatic potential, HSE06's valence-band top lies 0.63 eV below r²SCAN's, and its conduction-band bottom 0.09 eV above r²SCAN's, whose gap is 1.80 eV with the supercell's settings. Unless it is said below, a deep level stays put while those edges move, so its depth changes by that edge's shift.", "The defect's levels aren't settled, since at a charge of +2 a run didn't finish or didn't settle.", "The study goes on without counting those runs of the defect, so none of the numbers below is settled. That leaves no calculated state at a charge of +2, though one there may be stable. It may lie far lower, so any formation energy below may be far too high, and any charge beyond those that were calculated is a guess. The states that are counted give no level in the gap.", "At a charge of 0, it has 4 F at 2.47 Å and 4 Se at 3.37 Å, where Ba had 4 F at 2.63 Å and 4 Se at 3.34 Å.", "Formation energy, not settled: −0.11 eV with the Fermi level in mid-gap (−0.11 eV at the valence-band top and −0.11 eV at the conduction-band bottom), under the conditions of growth that favour the defect most, with chemical potentials, counted from the elements at 0 K, of −4.26 eV for Sr and −4.24 eV for Ba, in equilibrium with solid BaCuSeF from the Materials Project and solid SrCuSeF from the Materials Project. Where the energy is below zero, the defect would form until it had moved the Fermi level. These energies put the crystal 6 meV per atom above its competing phases of other formulas, which is within the functional's error, so it is taken as level with them, which narrows the chemical potentials' range or fixes them.", "At a charge of +2 at least one starting structure didn't settle, or rearranged the whole cell, and is left out."], "on_the_method": {"known_error": "This sort of defect wasn't checked systematically, but donors' levels deeper than 0.1 eV were 0.4 eV from measured ones on average, and anion vacancies' 0.6 eV; formation energies were 0.5 eV off for Schottky and Frenkel pairs, nearly all in halides, and a like calculation of neutral oxygen vacancies was 0.8 eV off."}}, "run_times": {"this_property": ["Our DFT code, r²SCAN single point (8 atoms, 64 k-points): 7 s on 4 vCPUs (Intel Xeon).", "Our DFT code, HSE06 single point (8 atoms, 64 k-points): 15 s on 16 vCPUs (AMD EPYC).", "Our DFT code, r²SCAN single point with band energies (8 atoms, 128 k-points, bands at 4 k-points): 12 s on 4 vCPUs (Intel Xeon).", "Our DFT code, r²SCAN DFPT Γ-point phonons, permittivity and Born charges with their ground state (8 atoms, 100 k-points, further k-points of its own for the field's response): 36 s on 16 vCPUs (AMD EPYC).", "pydefect, finite-size charge corrections, 11 runs: 1 to 3 s each on 4 vCPUs, summing to 15 s.", "Its runs, timed or not, include those on the perfect crystal, and any on an element, but not those behind its hull of competing phases."]}}